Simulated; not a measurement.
{"material": "A free film of tetragonal (P4₂/nmc) HfO2 with (101) faces, 6 layers of cations thick, at its crystal's own lattice, with 2 × (H2O taken up) on each face of the cell, doped with 1 × (2 Gd for Hf and 1 O vacancy) in the cell", "series": ["A free film of tetragonal (P4₂/nmc) HfO2 with (101) faces, 6 layers of cations thick, at its crystal's own lattice, with both faces ended alike, doped with 1 × (2 Gd for Hf and 1 O vacancy) in the cell. What changes is the ending.", "A free film of HfO2, 6 layers of cations thick, with 4 in each, at its crystal's own lattice, with 2 × (H2O taken up) on each face of the cell, doped with 1 × (2 Gd for Hf and 1 O vacancy) in the cell. What changes is the phase and its face.", "A free film of tetragonal (P4₂/nmc) HfO2 with (101) faces, 6 layers of cations thick, at its crystal's own lattice, with 2 × (H2O taken up) on each face of the cell, doped with 1 × (a dopant's neutral group) in the cell. What changes is the dopant.", "A free film of a compound in the phase tetragonal (P4₂/nmc) with (101) faces, 6 layers of cations thick, at its crystal's own lattice, with 2 × (H2O taken up) on each face of the cell, doped with 1 × (2 Gd for the host's cation and 1 O vacancy) in the cell. What changes is the compound."], "method": "Plane-wave PAW DFT in VASP 6.6.1, with static nuclei and a 600 eV cutoff, on a neutral periodic film of Hf22Gd2O51H8 with 14 Å of vacuum and a dipole correction. It was cut from the crystal's r²SCAN+rVV10 structure (indexed on a cell of 3.565, 3.565 and 5.157 Å at 90.0°, 90.0° and 90.0°), with a face of 7.131 × 7.212 Å at 60.4°. The 4f shell of Gd is held in the core. Energies are on a 1×2 k-mesh that is shifted off Γ. Levels are on a 2×2 one with Γ, which can miss a band's edge, and so are HSE06's energies, as differences from r²SCAN+rVV10's. One-shot HSE06 is HSE06's energy and levels on r²SCAN+rVV10's orbitals, without self-consistency. There is no vibrational energy, substrate or electrode. The cell has 24 cation sites, 4 in each layer, so the dopants aren't dilute. At each depth the learned potential PET-MAD, with an electrostatic term of ours, searched their sites and surroundings, from the undoped film's r²SCAN+rVV10 structure. The dopants stay in the named layers of cations, or for an anion beside them, and anything that only balances their charge may lie about a layer further. The middle is only 2 layers under a face's, so it isn't the bulk. It is both central layers, which dopants may share, so the sign of the vacuum's step there can depend on which the search took. The faces' water and hydroxyls start as in the undoped film. Their protons may move, and their O may be replaced or taken, but they weren't otherwise searched again. A vacancy is the undoped film's site that ends empty, so one at an adsorbed water's or hydroxyl's place means that this has filled the vacancy in the lattice. r²SCAN+rVV10 relaxed the lowest few, with every atom free and steps from PET-MAD, and the other functionals' values are single points on the lowest that keeps the phase, or failing that the lowest. For the solution energy the undoped film takes up 2 cations of bixbyite Gd2O3 and gives off 2 cations of monoclinic HfO2. By our own mark, a doped film keeps its phase if the bonds of the half of its cations that lie furthest from the dopants are, as vectors, within 0.16 Å of the undoped film's on average.", "known_errors": ["r²SCAN+rVV10's segregation energies, against 4 estimated from annealed surfaces (Y in ZrO2 and Al2O3, Ca in MgO and Mg in Al2O3): 143% off on average (our mark is 50%), and 3 are too large in size; 4 of 4 have the right sign. This missed our marks. Their trends across dopants, and the solution energies, are unchecked.", "The crystals' ionisation energies in HSE06, one-shot or self-consistent, against 9 from photoemission on oxides and GaN: 7% off on average (our mark is 10%), and 3 are too large in size; the changes between them are 71% off (mark 50%), and 24 of 27 go the right way. This missed our marks.", "A search with twice the effort, from another seed, found a lower form, by over 0.05 eV a cell, in 3 of 35 of the dopants' depths that keep their phase. The largest gain was 1.05 eV a cell, or 70% of their mean solution energy.", "With hydrogen on the faces, the levels depend on which of several nearly tied arrangements is lowest. In 33 of our first 94 watered films with several forms, those within 0.1 eV of each other differed by over 0.5 eV in the vacuum's step, and by up to 1.9 eV, or 30% of an ionisation energy.", "In PBEsol, Quantum ESPRESSO's energies for each area differ from VASP's by 1.1% on average, in 82 of our bare films.", "On average over the 348 of our bare HfO2 films that had both, one-shot HSE06 differs from self-consistent HSE06 by 0.3% in the energy for each area, +0.05 eV (+0.6%) in the ionisation energy and +0.13 eV (+2.5%) in the gap.", "Another code, our DFT code, with its own PAW files, puts the polar, antipolar and tetragonal crystals' r²SCAN+rVV10 energies over the monoclinic's within 2.1 meV per cation of VASP's, and within 3.5%.", "A dopant's own empty level may be further off. One-shot gaps are wider than self-consistent ones by 10% in TiO2, 32% in CeO2, and within 5% of them in our other compounds that had both.", "A doped film often has several nearly tied forms, and which is lowest can change the vacuum's step by 1 eV, or as much as its whole size."], "doubts": ["Some of these results are doubtful; see the notes after them."], "thickness_at_the_crystal's_density_nm": 1.76, "segregation_energy_eV_per_Gd": {"about": "The film's energy with the dopants there, over that with them in its middle.", "in the top layer": {"r²SCAN+rVV10": -0.422, "r²SCAN": -0.419, "PBEsol": -0.242, "LDA": -0.165, "one-shot HSE06": -0.395, "methods_agree_on_the_sign": "yes"}, "in the second layer": {"r²SCAN+rVV10": 0.002, "r²SCAN": 0.016, "PBEsol": 0.034, "LDA": 0.068, "one-shot HSE06": 0.023, "methods_agree_on_the_sign": "too close to tell"}}, "about_the_edges": "Against the vacuum beside each face. The film's own edges are its last filled and first empty levels, wherever in the film they lie.", "the_undoped_film's_own_edges_eV": {"r²SCAN+rVV10": {"top": {"ionisation_energy": 6.85, "electron_affinity": 2.13}, "bottom": {"ionisation_energy": 6.93, "electron_affinity": 2.21}, "gap": 4.72}, "one-shot HSE06": {"top": {"ionisation_energy": 7.64, "electron_affinity": 1.65}, "bottom": {"ionisation_energy": 7.72, "electron_affinity": 1.73}, "gap": 5.99}}, "about_the_sites": "Coordinations are Hoppe's effective ones, with their weighted bond lengths, and charges are Bader's. A vacancy's place is the undoped film's O site that is left over when the others are paired with the doped film's anions. Those often move so that two or more sites share the vacancy, and another of them, a few Å away, could then as well have been given.", "with_the_dopants": {"in the top layer": {"search": "PET-MAD relaxed 1358 starts, of which 231 left the phase, and r²SCAN+rVV10 relaxed 7. Of PET-MAD's starts, 10 came from the forms that like dopants or hosts take. The others ended +0.00 (out of the phase), +0.00 (out of the phase), +0.00 (out of the phase), +0.14 (out of the phase), +0.17 (out of the phase) and +0.20 (out of the phase) eV from this one.", "r²SCAN+rVV10_change_in_the_bonds_far_from_them_A": 0.22, "that_change_in_each_layer_from_the_top_A": [0.52, 0.51, 0.47, 0.36, 0.19, 0.08], "solution_energy_eV_per_Gd": {"r²SCAN+rVV10": -0.864, "r²SCAN": -0.849, "PBEsol": -0.71, "LDA": -0.714, "one-shot HSE06": -0.826, "methods_agree_on_the_sign": "yes"}, "change_from_the_undoped_film_in_the_top's_vacuum_over_the_bottom's_eV": {"r²SCAN+rVV10": -3.19, "r²SCAN": -3.19, "PBEsol": -2.93, "LDA": -2.94}, "the_film's_own_edges_eV": {"r²SCAN+rVV10": {"top": {"ionisation_energy": 3.66, "electron_affinity": 0.94}, "bottom": {"ionisation_energy": 6.92, "electron_affinity": 4.2}, "gap": 2.72}, "one-shot HSE06": {"top": {"ionisation_energy": 4.45, "electron_affinity": 0.9}, "bottom": {"ionisation_energy": 7.72, "electron_affinity": 4.17}, "gap": 3.56}}, "r²SCAN+rVV10_sites": [{"what": "Gd", "depth_under_the_top_layer_A": 0.11, "coordination": 6.7, "bond_A": 2.332, "bader_charge_e": 2.13}, {"what": "Gd", "depth_under_the_top_layer_A": -0.05, "distances_to_those_before_A": [3.56], "coordination": 6.6, "bond_A": 2.31, "bader_charge_e": 2.13}, {"what": "O vacancy", "depth_under_the_top_layer_A": -1.85, "distances_to_those_before_A": [2.03, 3.7]}]}, "in the second layer": {"search": "PET-MAD relaxed 1304 starts, of which 190 left the phase, and r²SCAN+rVV10 relaxed 4. Of PET-MAD's starts, 8 came from the forms that like dopants or hosts take. The others ended +0.01, +0.08 (out of the phase) and +0.16 eV from this one.", "r²SCAN+rVV10_change_in_the_bonds_far_from_them_A": 0.04, "that_change_in_each_layer_from_the_top_A": [0.52, 0.48, 0.14, 0.05, 0.04, 0.02], "solution_energy_eV_per_Gd": {"r²SCAN+rVV10": -0.439, "r²SCAN": -0.413, "PBEsol": -0.433, "LDA": -0.481, "one-shot HSE06": -0.408, "methods_agree_on_the_sign": "yes"}, "change_from_the_undoped_film_in_the_top's_vacuum_over_the_bottom's_eV": {"r²SCAN+rVV10": -1.24, "r²SCAN": -1.25, "PBEsol": -1.1, "LDA": -1.06}, "the_film's_own_edges_eV": {"r²SCAN+rVV10": {"top": {"ionisation_energy": 5.6, "electron_affinity": 1.48}, "bottom": {"ionisation_energy": 6.92, "electron_affinity": 2.8}, "gap": 4.13}, "one-shot HSE06": {"top": {"ionisation_energy": 6.4, "electron_affinity": 1.14}, "bottom": {"ionisation_energy": 7.72, "electron_affinity": 2.46}, "gap": 5.25}}, "r²SCAN+rVV10_sites": [{"what": "Gd", "depth_under_the_top_layer_A": 2.94, "coordination": 7.7, "bond_A": 2.353, "bader_charge_e": 2.13}, {"what": "Gd", "depth_under_the_top_layer_A": 2.91, "distances_to_those_before_A": [3.54], "coordination": 7.5, "bond_A": 2.346, "bader_charge_e": 2.13}, {"what": "O vacancy", "depth_under_the_top_layer_A": 1.0, "distances_to_those_before_A": [3.61, 4.09]}]}, "in the middle": {"search": "PET-MAD relaxed 915 starts, of which 231 left the phase, and r²SCAN+rVV10 relaxed 4. Of PET-MAD's starts, 12 came from the forms that like dopants or hosts take. The others ended -0.21 (out of the phase), +0.22 and +0.29 eV from this one.", "r²SCAN+rVV10_change_in_the_bonds_far_from_them_A": 0.14, "that_change_in_each_layer_from_the_top_A": [0.17, 0.42, 0.5, 0.24, 0.11, 0.05], "solution_energy_eV_per_Gd": {"r²SCAN+rVV10": -0.442, "r²SCAN": -0.429, "PBEsol": -0.467, "LDA": -0.549, "one-shot HSE06": -0.431, "methods_agree_on_the_sign": "yes"}, "change_from_the_undoped_film_in_the_top's_vacuum_over_the_bottom's_eV": {"r²SCAN+rVV10": -0.83, "r²SCAN": -0.84, "PBEsol": -0.74, "LDA": -0.73}, "the_film's_own_edges_eV": {"r²SCAN+rVV10": {"top": {"ionisation_energy": 6.03, "electron_affinity": 2.12}, "bottom": {"ionisation_energy": 6.94, "electron_affinity": 3.04}, "gap": 3.91}, "one-shot HSE06": {"top": {"ionisation_energy": 6.8, "electron_affinity": 1.64}, "bottom": {"ionisation_energy": 7.72, "electron_affinity": 2.55}, "gap": 5.17}}, "r²SCAN+rVV10_sites": [{"what": "Gd", "depth_under_the_top_layer_A": 8.88, "coordination": 7.7, "bond_A": 2.355, "bader_charge_e": 2.14}, {"what": "Gd", "depth_under_the_top_layer_A": 5.8, "distances_to_those_before_A": [3.72], "coordination": 7.6, "bond_A": 2.349, "bader_charge_e": 2.13}, {"what": "O vacancy", "depth_under_the_top_layer_A": 5.11, "distances_to_those_before_A": [4.24, 4.06]}]}}, "r²SCAN+rVV10_structure_with_the_dopants_in_the_top_layer": {"cell_A": [[7.131, 0.0, 0.0], [3.565, 6.269, 0.0], [0.0, 0.0, 34.5]], "fractional_positions": {"H": "0.8488 0.0665 0.7968; 0.0947 0.2479 0.7741; 0.5381 0.3572 0.7720; 0.1290 0.8025 0.7681; 0.0032 0.5169 0.2387; 0.9696 0.0076 0.2333; 0.6685 0.0646 0.2124; 0.1292 0.2370 0.2032", "O": "0.9599 0.0634 0.7808; 0.1084 0.2830 0.7476; 0.1747 0.6955 0.7474; 0.5717 0.3205 0.7452; 0.5849 0.7627 0.7369; 0.7859 0.9608 0.7003; 0.2103 0.9660 0.6949; 0.7748 0.4027 0.6926; 0.2952 0.4421 0.6849; 0.4693 0.6766 0.6527; 0.9162 0.6177 0.6524; 0.4515 0.0740 0.6430; 0.9069 0.1026 0.6412; 0.0827 0.2801 0.6084; 0.1226 0.7364 0.6080; 0.5450 0.3645 0.6047; 0.6938 0.7100 0.5935; 0.7975 0.0011 0.5696; 0.2780 0.9277 0.5694; 0.2458 0.4154 0.5600; 0.7938 0.3884 0.5468; 0.4660 0.0511 0.5218; 0.4070 0.5999 0.5213; 0.8914 0.6945 0.5170; 0.0498 0.0115 0.5087; 0.1446 0.3206 0.4847; 0.6263 0.2401 0.4833; 0.5945 0.7239 0.4739; 0.1399 0.7042 0.4563; 0.8154 0.3618 0.4357; 0.7503 0.9150 0.4354; 0.2377 0.0094 0.4317; 0.3940 0.3239 0.4224; 0.4954 0.6318 0.3985; 0.9675 0.5559 0.3963; 0.9403 0.0386 0.3884; 0.4870 0.0152 0.3701; 0.1630 0.6752 0.3508; 0.1000 0.2256 0.3496; 0.5852 0.3175 0.3453; 0.7394 0.6382 0.3365; 0.8490 0.9442 0.3115; 0.3106 0.8637 0.3114; 0.2744 0.3651 0.3004; 0.8427 0.3273 0.2846; 0.5116 0.9905 0.2687; 0.4538 0.5472 0.2649; 0.9198 0.6503 0.2557; 0.1115 0.9342 0.2477; 0.1542 0.2919 0.2267; 0.7221 0.1469 0.2255", "Hf": "0.9192 0.1236 0.7213; 0.4384 0.6228 0.7096; 0.7607 0.4411 0.6287; 0.2284 0.9547 0.6282; 0.2530 0.4245 0.6256; 0.7757 0.9126 0.6250; 0.0961 0.7623 0.5447; 0.5715 0.2744 0.5422; 0.1189 0.2239 0.5391; 0.5994 0.7311 0.5369; 0.4428 0.0770 0.4590; 0.9201 0.5873 0.4551; 0.4648 0.5356 0.4526; 0.9451 0.0428 0.4515; 0.7911 0.3859 0.3728; 0.2667 0.9004 0.3703; 0.8113 0.8542 0.3658; 0.2930 0.3547 0.3646; 0.1457 0.7003 0.2877; 0.6401 0.6732 0.2816; 0.6132 0.2182 0.2808; 0.1705 0.1529 0.2793", "Gd": "0.9329 0.6132 0.7160; 0.4347 0.1026 0.7113"}}, "notes_on_the_results": {"doubts": ["No film that was relaxed with the dopants in the top layer keeps its phase: the bonds far from them change by 0.22 Å. So the values there, and the segregation energies that count from them, include that rearrangement of the film, and depend on the search.", "PET-MAD hasn't shown that the film with the dopants in the second layer returns to its phase with the host's own atoms put back, so its values may include a lasting rearrangement of the host.", "The film with the dopants in the middle is only metastable. Another, in which the bonds far from them change by 0.20 Å, lies 0.21 eV a cell lower in r²SCAN+rVV10. No barrier towards the lower film was calculated, so this one may only rest on a shoulder on the way there.", "The undoped film may have such a lower form too, whether or not its own record has found one, so this doesn't show that the dopants cause it."]}, "run_times": ["a crystal's r²SCAN+rVV10 relaxation in VASP, with steps from PET-MAD, 6 runs (12 atoms): 264 to 519 s each on 8 vCPUs (AMD EPYC).", "a search of the faces with the learned potential PET-MAD, 4 runs (72 to 84 atoms): 217 to 603 s each on 16 vCPUs (AMD EPYC).", "a film's r²SCAN+rVV10 relaxation in VASP, with steps from PET-MAD, 24 runs (72 to 84 atoms): 669 to 2,405 s each on 16 vCPUs (AMD EPYC, Intel Xeon).", "a crystal's r²SCAN+rVV10 relaxation in VASP, with steps from PET-MAD, 3 runs (12 to 24 atoms): 415 to 482 s each on 16 vCPUs (AMD EPYC).", "a search of the dopants' sites with the learned potential PET-MAD, 16 runs (83 atoms): 370 to 1,509 s each on 32 vCPUs (AMD EPYC, Intel Xeon).", "a search of the dopants' sites with the learned potential PET-MAD, 9 runs (83 atoms): 45 to 258 s each on 8 vCPUs (AMD EPYC, Intel Xeon).", "a film's single points in VASP, in r²SCAN+rVV10, r²SCAN, PBEsol and the LDA, with Bader's charges by critic2, 4 runs (83 to 84 atoms): 1,615 to 2,300 s each on 16 vCPUs (AMD EPYC).", "a film's one-shot HSE06 single point in VASP, after one in r²SCAN+rVV10, 4 runs (83 to 84 atoms): 1,098 to 2,255 s each on 32 vCPUs (AMD EPYC).", "a crystal's single points in VASP, in r²SCAN+rVV10, r²SCAN, PBEsol and the LDA, with Bader's charges by critic2 (12 atoms): 244 s on 8 vCPUs (AMD EPYC).", "a crystal's one-shot HSE06 single point in VASP, after one in r²SCAN+rVV10, 2 runs (12 atoms): 135 to 234 s each on 8 vCPUs (AMD EPYC).", "a crystal's r²SCAN+rVV10 relaxation in VASP, with steps from PET-MAD (40 atoms): 1,020 s on 32 vCPUs (Intel Xeon).", "a crystal's single points in VASP, in r²SCAN+rVV10, r²SCAN, PBEsol and the LDA, with Bader's charges by critic2 (40 atoms): 700 s on 32 vCPUs (AMD EPYC).", "a crystal's one-shot HSE06 single point in VASP, after one in r²SCAN+rVV10 (40 atoms): 790 s on 16 vCPUs (AMD EPYC).", "a crystal's single points in VASP, in r²SCAN+rVV10, r²SCAN, PBEsol and the LDA, with Bader's charges by critic2 (12 atoms): 176 s on 16 vCPUs (AMD EPYC)."]}